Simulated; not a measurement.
{"formula": "Y6AuS5", "space_group": "C2/m", "property": "surface energy and work function", "of": {"face": "(1 3 1)", "termination": "Y6AuS5, with Y6AuS5 at 2.80 Å beneath it as cut"}, "method": {"name": "r²SCAN on a slab", "program": "dft", "known_error": "In our r²SCAN tests, work functions were 0.2 eV too low on average and up to 0.7 (37 faces of 16 crystals), and five elements' mean surface energies within 21% of measurement; compounds' are untested."}, "notes": ["The surface stress is rough: in our test on one face of a metal, it went from 0.8 to 1.9 N/m with the mesh and the thickness.", "The cut breaks 10.6 Y–S (2.76 to 2.82 Å) and 2.1 Y–Au (2.83 Å) bonds per nm², for the two new faces together.", "The slab is bare and stoichiometric. A learned potential (PET-OMat) chose its cut and starting positions, from which r²SCAN relaxed it. A reconstruction may have been missed, and no other thickness was tried.", "The values leave out spin–orbit coupling."], "structure": {"cell": {"a": 6.866, "b": 11.893, "c": 6.857, "beta": 109.41}, "sites": [["Y", "4i", 0.2534, 0, 0.7479], ["Y", "8j", 0.2484, 0.3311, 0.7494], ["Au", "2a", 0, 0, 0], ["S", "2d", 0, 0.5, 0.5], ["S", "4g", 0, 0.3343, 0], ["S", "4h", 0, 0.1683, 0.5]], "relaxed_in": "r²SCAN", "starting_structure": "a calculated one from the Alexandria database", "slab": {"atoms": 48, "thickness_A": 11.2, "surface_cell": {"a": 8.86, "b": 11.2, "gamma": 108.4}}}, "values": {"surface_energy_J_per_m2": 0.78, "work_function_eV": 2.66, "tensile_surface_stress_averaged_over_directions_N_per_m": 1.6, "outer_atoms_move_out_from_slab_middle_A": {"Y": -0.14, "S": 0.09, "Au": 0.08}}, "ground_state": {"method": "r²SCAN", "program": "dft", "energy_above_hull_meV_per_atom": 0, "magnetic_order": "none"}, "run_times": {"this_property": ["The learned potential PET-OMat, first guess at the structure, which DFT may not use (12 atoms): 6 s on 4 vCPUs (AMD EPYC).", "The learned potential PET-OMat, screening and relaxations of candidate slabs, 3 runs (at most 112 atoms): from 29 s (1 face) to 3.0 min (17 faces) on 16 vCPUs (AMD EPYC), summing to 4.2 min.", "r²SCAN relaxation in a fixed cell, 5 runs (cell with vacuum): from 43 s (24 atoms, 36 k-points, 4 steps) to 3.6 min (48 atoms, 24 k-points, 5 steps) on 16 vCPUs (Intel Xeon), summing to 12 min.", "r²SCAN single point, 10 runs: from 18 s (12 atoms, 840 k-points) to 2.8 min (48 atoms, 40 k-points, cell with vacuum) on 16 vCPUs, summing to 12 min.", "Together these used 7.4 vCPU-hours.", "These runs were for 5 cuts of its faces together."]}}